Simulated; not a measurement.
{"formula": "Zr5Mn", "space_group": "C2/m", "property": "electric field gradients and quadrupole couplings", "method": {"name": "r²SCAN", "program": "dft", "known_error": "In our tests on 74 crystals, none a known magnet or with a U, 83 quadrupole couplings lay typically 10% from the measured ones, but small ones can be far off, and in four salts with nearly degenerate d orbitals Fe's Mössbauer splittings were mostly 1.6 to 3 times too large."}, "notes": ["The gradients are for atoms at rest. Vzz is the tensor's principal value of largest size. A coupling is the size of eQVzz/h, for the isotope's tabulated quadrupole moment Q (Stone, IAEA, INDC(NDS)-0833, 2021). A site's number counts its element's sites in the structure's order.", "The gradients are those of the magnetic state, whose order, uneven filling of the orbitals or slight distortion can give a site a gradient or an asymmetry that the structure's symmetry forbids. Where it makes a site's atoms differ, the largest is given. An NQR line leaves out the hyperfine field of that order, which would split it.", "The remaining notes are on the crystal's structure and ground state.", "r²SCAN can give a metal moments that are too large, or that the real one lacks, and can choose the wrong order."], "caution": "Some of these results are doubtful; see the notes after them.", "values": {"sites": {"Zr1": {"Vzz_1e21_V_per_m2": 3.52, "asymmetry": 0.25, "isotope": "91Zr", "quadrupole_coupling_size_MHz": 15.0, "highest_NQR_line_MHz": 4.45}, "Zr2": {"Vzz_1e21_V_per_m2": -1.11, "asymmetry": 0.53, "isotope": "91Zr", "quadrupole_coupling_size_MHz": 4.74, "highest_NQR_line_MHz": 1.35}, "Zr3": {"Vzz_1e21_V_per_m2": 4.56, "asymmetry": 0.09, "isotope": "91Zr", "quadrupole_coupling_size_MHz": 19.4, "highest_NQR_line_MHz": 5.81}, "Mn": {"Vzz_1e21_V_per_m2": 1.73, "asymmetry": 0.08, "Vzz_axis": "along c", "isotope": "55Mn", "quadrupole_coupling_size_MHz": 13.8, "highest_NQR_line_MHz": 4.14}}}, "structure": {"cell": {"a": 11.102, "b": 3.466, "c": 7.196, "beta": 109.93}, "sites": [["Zr", "2a", 0, 0, 0], ["Zr", "4i", 0.3294, 0, 0.1824], ["Zr", "4i", 0.3491, 0, 0.6454], ["Mn", "2c", 0, 0, 0.5]], "relaxed_in": "r²SCAN", "starting_structure": "a calculated one from the Alexandria database"}, "ground_state": {"method": "r²SCAN", "program": "dft", "energy_above_hull_meV_per_atom": 119, "magnetic_order": "ferromagnetic"}, "notes_on_the_results": {"notes": ["By Löwdin's projections, Mn's d orbitals hold 5.61 electrons, and dxy + dx²−y² − (dxz + dyz)/2 − dz² is +0.18, with z along the axis of Vzz. These counts move charge from anions to cations, so they compare only between sites with like neighbours, and to about 0.03 electron. A positive imbalance makes Vzz more positive, but uneven p orbitals, which aren't counted, often outweigh it.", "At Zr1, Zr2 and Zr3, a coarser mesh of k-points may change the gradient by up to a quarter, or by 0.04 × 10²¹ V/m² where it is small."]}, "run_times": {"this_property": ["r²SCAN single point with electric field gradients, 2 runs (6 atoms, spin-polarised): 71 s (1,470 k-points) and 72 s (3,159 k-points) on 16 vCPUs.", "r²SCAN single point (6 atoms, 800 k-points, spin-polarised): 33 s on 16 vCPUs (AMD EPYC).", "Together these used 47 vCPU-minutes."]}}